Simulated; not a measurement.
{"formula": "Pt2Ge", "space_group": "P-62m", "property": "Raman spectrum", "method": {"name": "harmonic modes at Γ, from force constants by perturbation theory in r²SCAN", "program": "The DFT code, with our own scripts for the modes and their symmetries", "known_error": "In our tests on 8 metals, half of 23 measured Raman lines were met within 2.1%, but three were 13 to 15% off; none of those crystals had an imaginary mode at Γ."}, "notes": ["Only a few kinds of bond are examined in naming a mode's motion, so it may also stretch others.", "The lines' areas aren't calculated.", "The k-points can move a metal's low modes far: in our tests a denser mesh raised one by half in one metal, and made a large imaginary one real in another.", "The values leave out spin–orbit coupling.", "The remaining notes are on the crystal's structure and ground state.", "A real form can lie above another if it is made at high pressure or temperature. DFT can also misrank two forms, as r²SCAN puts rutile above anatase, and hcp Co above bcc."], "caution": "Some of these results are doubtful; see the notes after them.", "values": {"lines_allowed_by_symmetry": 10, "strongest_line_cm-1": null, "strongest_line_percent_of_area": null, "strongest_line_efficiency_1e-9_per_cm_per_sr": null, "total_efficiency_1e-9_per_cm_per_sr": null, "lines": [{"frequency_cm-1": 62, "symmetry": "E′", "kinetic_energy_and_motion": "Pt 95%"}, {"frequency_cm-1": 68, "symmetry": "A1′", "kinetic_energy_and_motion": "Pt 100%"}, {"frequency_cm-1": 78, "symmetry": "E′", "kinetic_energy_and_motion": "Pt 84%, Ge 16%"}, {"frequency_cm-1": 98, "symmetry": "E″", "kinetic_energy_and_motion": "Pt 100%"}, {"frequency_cm-1": 100, "symmetry": "E″", "kinetic_energy_and_motion": "Pt 100%"}, {"frequency_cm-1": 122, "symmetry": "E′", "kinetic_energy_and_motion": "Pt 87%"}, {"frequency_cm-1": 146, "symmetry": "A1′", "kinetic_energy_and_motion": "Pt 100%"}, {"frequency_cm-1": 213, "symmetry": "E′", "kinetic_energy_and_motion": "Ge 85%; stretches Pt–Ge"}, {"frequency_cm-1": 240, "symmetry": "E′", "kinetic_energy_and_motion": "Ge 85%; stretches Pt–Ge"}, {"frequency_cm-1": 253, "symmetry": "E′", "kinetic_energy_and_motion": "Ge 80%, Pt 20%; stretches Pt–Ge"}], "optical_modes_by_where_symmetry_allows_them": {"Raman": "2A1′ + 2E″", "infrared": "3A2″", "Raman and infrared": "6E′", "neither Raman nor infrared": "A1″ + 2A2′"}}, "structure": {"cell": {"a": 6.724, "c": 3.558}, "sites": [["Pt", "3f", 0.3782, 0, 0], ["Pt", "3g", 0.7171, 0, 0.5], ["Ge", "1a", 0, 0, 0], ["Ge", "2d", "1/3", "2/3", 0.5]], "relaxed_in": "r²SCAN", "starting_structure": "a calculated one from the Materials Project"}, "ground_state": {"method": "r²SCAN", "program": "dft", "energy_above_hull_meV_per_atom": 69, "magnetic_order": "none"}, "notes_on_the_results": {"notes": ["In r²SCAN the crystal has no gap, so any laser would be in resonance.", "An imaginary frequency means that in r²SCAN the crystal would distort along that vibration. Moving the atoms along the vibration at 24i cm⁻¹ would lower the space group to P31m.", "An imaginary mode, A2″ at 24i cm⁻¹, isn't Raman-active, and so isn't among the lines.", "Its harmonic spectrum, by frozen waves, has a mode of 24i cm⁻¹ at Γ, so the crystal may distort at 0 K, and all of this is for the undistorted structure.", "The remaining notes are on the crystal's structure and ground state.", "The crystal lies 69 meV per atom above another structure of this formula, one built by analogy with a form of Pt₂Si, in space group I4/mmm."]}, "run_times": {"this_property": ["r²SCAN DFPT Γ-point phonons with their ground state (9 atoms, 896 k-points): 16 min on 16 vCPUs (AMD EPYC)."]}}